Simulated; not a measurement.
{"formula": "Be2TeSe", "space_group": "I-42d", "property": "point defect", "of": {"defect": "F on Te's site"}, "method": {"name": "r²SCAN supercell at one k-point, searched from several starting structures in PBEsol, corrected for its size, and set against HSE06's band edges", "program": "VASP 6.6.1, with our DFT code for the band edges and the permittivity, and pydefect 0.10.1 for the correction"}, "notes": ["F₂ is taken as no richer than at 1000 K and 1 bar, and all else is at 0 K.", "The remaining notes are on the crystal's structure and ground state.", "The gap in r²SCAN is typically 20 to 30% too narrow, by our tests.", "With spin–orbit coupling a gap in r²SCAN is usually too narrow, so it needn't be nearer the real one than the gap without."], "caution": "Some of these results are doubtful; see the notes after them.", "structure": {"cell": {"a": 5.412, "c": 10.811}, "sites": [["Be", "8d", 0.2779, 0.25, 0.125], ["Te", "4a", 0, 0, 0], ["Se", "4b", 0, 0, 0.5]], "relaxed_in": "r²SCAN", "starting_structure": "a calculated one from the Alexandria database"}, "values": {"host_band_gap_eV": 2.95, "stable_charges": null, "transition_levels": [{"charges": "+1/0", "above_valence_band_eV": null, "below_conduction_band_eV": null}, {"charges": "0/-1", "above_valence_band_eV": null, "below_conduction_band_eV": null}], "formation_energy_with_fermi_level_at_valence_band_top_eV": {"+1": 0.87, "0": null, "-1": 5.25, "-2": 8.69, "-3": 11.62}, "formation_energy_with_fermi_level_in_mid_gap_eV": null, "growth_for_these_energies": {"favours_the_defect": "most", "chemical_potentials_from_elements_at_0_K_eV": {"F": -5.25, "Te": -0.93}, "in_equilibrium_with": ["the phases into which the crystal would decompose, in its place", "elemental Be", "solid BeTe from the Materials Project", "solid BeF₂ from the Materials Project"]}, "unpaired_electrons": {"+1": 0, "0": 1, "-1": 0}}, "ground_state": {"method": "r²SCAN", "program": "our DFT code", "energy_above_hull_meV_per_atom": 28, "magnetic_order": "none"}, "notes_on_the_results": {"notes": ["Charges from +1 to −3 were calculated, in a supercell of 48 atoms whose images lie 10.1 Å apart. There, at one mean-value k-point, away from Γ, VASP relaxed 21 defect structures with PBEsol, and then, with r²SCAN, the best at each charge that the defect held. A relaxation stops, often at its first step in the second functional, once it is predicted to gain under 4 meV more in the first or 8 meV in the second, and that gain is counted. One that runs out of steps may have up to 50 meV left. The size correction (after Kumagai and Oba) uses a static permittivity of 8.0.", "Aligned by the mean electrostatic potential, HSE06's valence-band top lies 0.31 eV below r²SCAN's, and its conduction-band bottom 0.03 eV above r²SCAN's, whose gap is 2.62 eV with the supercell's settings. These values leave out spin–orbit coupling, which narrows the ground state's gap by 0.19 eV. Unless it is said below, a deep level stays put while those edges move, so its depth changes by that edge's shift.", "At a charge of +1, it has 2 Be at 1.63 Å, where Te had 4 Be at 2.43 Å (of which 2 Be are now 3.55 to 3.59 Å away), and lies 1.0 Å off the site. At a charge of −1, it has 2 Be at 1.60 Å, where Te had 4 Be at 2.43 Å (of which 2 Be are now 3.07 to 3.12 Å away), and lies 1.1 Å off the site, and one Be atom has moved 1.3 Å off its site. At a charge of 0 the defect has the localised electron. It is shared by two Be, which close from 4.70 to 3.72 Å and hold 24% and 22% of its orbital.", "At a charge of −3 it or the atoms near it can rearrange, but the best such structure that was found misses being stable by 0.46 eV where it comes nearest: it has 2 Be at 1.54 Å, where Te had 4 Be at 2.43 Å (of which 2 Be are now 3.10 to 3.15 Å away), and lies 1.3 Å off the site, and one Be atom has moved 1.9 Å towards the defect's site.", "These energies put the crystal 28 meV per atom above its competing phases of other formulas, which is within the functional's error, so it is taken as level with them, which narrows the chemical potentials' range or fixes them.", "The following capture's numbers are only for information, and aren't settled, since the energy of one of its two charges isn't. At a charge of 0 the defect can capture a hole from the valence-band top, which frees 2.18 eV. The atoms then move, by 3.4 amu^½ Å in mass-weighted distance, and give 0.97 eV to phonons, so the emission peaks at 1.20 eV. Of that relaxation, 0.10 eV is the correction for the cell's size, mostly for the ions' polarisation beyond it. The motion and its forces are only those within the cell. By the forces that set off that motion, the phonons' mean energy is 43 meV, and so the Huang–Rhys factor is 23. That makes the band 0.48 eV wide at half its height in the cold, and 0.58 eV at 300 K. The two states' parabolas cross 0.37 eV up, which is the classical barrier to capture without light. Any error in HSE06's gap passes into these energies.", "At a charge of 0 the electron is loosely trapped. In our tests such ones came out up to 1.1 eV deeper than in HSE06, so that charge's energy and levels aren't settled. That charge may be the lowest in mid-gap, so the energy there isn't settled.", "These numbers aren't settled, and are only for information. The charges that came out stable are +1, 0 and −1. With the Fermi level at the valence-band top, the formation energy came out at 3.05 eV at a charge of 0. A localised carrier's energy is from an orbital of the distorted cell without it, and moves with its band edge from r²SCAN to HSE06. Counted from the valence-band top, the runs put the level (+1/0) at 2.18 eV and the level (0/−1) at 2.20 eV. In mid-gap the formation energy came out at 2.35 eV.", "The size correction reaches 3.0 eV, so the energy at a charge of −2 and −3 is less sure. Only the nearest neighbours are listed, so longer bonds may be left out. HSE06 often makes so wide a gap too narrow, by a few tenths of an eV or, in the widest, by over 2 eV, so levels may lie further from one edge or both than is given, and one just inside the true gap may be missed. The edges' error also passes into the formation energies of charged states, and of those with a shallow or localised carrier."], "on_the_method": {"known_error": "Twenty donors' levels were 0.15 eV from measured ones on average, but the seven deeper than 0.1 eV were 0.4 off and the worst 1.4; formation energies were 0.5 eV off for Schottky and Frenkel pairs, nearly all in halides, and a like calculation of neutral oxygen vacancies was 0.8 eV off."}}, "run_times": {"this_property": ["Our DFT code, r²SCAN single point (8 atoms, 75 k-points): 6 s on 4 vCPUs (Intel Xeon Platinum 8375C).", "Our DFT code, HSE06 single point with band energies (8 atoms, 75 k-points, bands at 1 k-point): 41 s on 16 vCPUs (AMD EPYC).", "Our DFT code, r²SCAN single point with band energies (8 atoms, 147 k-points, bands at 4 k-points): 9 s on 4 vCPUs (AMD EPYC).", "Our DFT code, r²SCAN DFPT Γ-point phonons, permittivity and Born charges with their ground state (8 atoms, 5×5×5 k-mesh, further k-points of its own for the field's response): 16 s on 16 vCPUs (AMD EPYC).", "pydefect, finite-size charge corrections, 24 runs: 2 to 3 s each on 4 vCPUs, summing to 58 s.", "Its runs, timed or not, include those on the perfect crystal, and any on an element, but not those behind its hull of competing phases."]}}